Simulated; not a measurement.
{"formula": "RbK2LiCl4", "space_group": "Cmcm", "property": "band gap", "method": {"name": "HSE06, without phonons or spin–orbit coupling, but for the values that name the coupling", "program": "dft"}, "values": {"band_gap_eV": 6.36, "gap_type": "direct", "valence_top_at": "Γ", "conduction_bottom_at": "Γ", "least_direct_gap_eV": 6.36, "band_gap_with_spin_orbit_eV": 6.34}, "structure": {"cell": {"a": 4.278, "b": 14.453, "c": 15.044}, "sites": [["Rb", "4c", 0, 0.1033, 0.25], ["K", "8f", 0, 0.3644, 0.0499], ["Li", "4c", 0, 0.833, 0.25], ["Cl", "4a", 0, 0, 0], ["Cl", "4c", 0, 0.4206, 0.25], ["Cl", "8f", 0, 0.268, 0.6301]], "relaxed_in": "r²SCAN+rVV10", "starting_structure": "a calculated one from the Alexandria database"}, "ground_state": {"method": "r²SCAN+rVV10", "program": "dft", "energy_above_hull_meV_per_atom": 25, "band_gap_eV": 5.59, "magnetic_order": "none"}, "notes_on_the_results": {"notes": ["The gap with spin–orbit coupling is HSE06's, less the 0.02 eV that the coupling takes from the gap in r²SCAN on this structure."], "on_the_method": {"known_error": "In our tests on 19 halides to which it gave over 6 eV, HSE06 was 2 eV narrower than the measured gap on average."}}, "run_times": {"this_property": ["HSE06 single point with band energies (16 atoms, 12 k-points, bands at 4 k-points): 17 s on 16 vCPUs (Intel Xeon).", "r²SCAN single point, 2 runs (16 atoms): 13 s (24 k-points) and 25 s (96 k-points) on 4 vCPUs (Intel Xeon).", "r²SCAN single point with band energies (16 atoms, 24 k-points, bands at 60 k-points): 10 s on 16 vCPUs (Intel Xeon).", "r²SCAN single point with band energies (16 atoms, 24 k-points, bands at 5 k-points): 14 s on 4 vCPUs (Intel Xeon).", "r²SCAN+SOC single point with band energies (16 atoms, 24 k-points, with a search for the band edges over many further k-points): 21 s on 16 vCPUs (Intel Xeon).", "Together these used 16 vCPU-minutes.", "Of these, the runs added for a study of the band edges with spin–orbit coupling (methods run: r²SCAN, r²SCAN+SOC) used 12 vCPU-minutes.", "A calculation may also rest on runs that weren't added for it."]}}